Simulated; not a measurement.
{"formula": "CaSc2O4", "space_group": "Fd-3m", "property": "point defect", "of": {"defect": "Ca on Sc's site"}, "method": {"name": "HSE06 supercell at one k-point, with the atoms held where r²SCAN left them after a search in PBEsol, and corrected for its size", "program": "VASP 6.6.1, with our DFT code for the band gap and the permittivities, and pydefect 0.10.1 for the correction", "known_error": "This sort of defect wasn't checked systematically, but donors' levels deeper than 0.1 eV were 0.3 eV from measured ones on average, and anion vacancies' 0.5 eV; it binds localised holes less deeply than our study in r²SCAN, by up to 2 eV in the widest gaps."}, "notes": ["Charges from +1 to −1 were calculated, in a supercell of 84 atoms whose images lie 11.1 Å apart. There, at one mean-value k-point, away from Γ, VASP relaxed nine defect structures with PBEsol, and then, with r²SCAN, the best at each charge that the defect held. A relaxation stops, often at its first step in the second functional, once it is predicted to gain under 4 meV more in the first or 8 meV in the second, and that gain is counted. One that runs out of steps may have up to 50 meV left. The size correction (after Kumagai and Oba) uses a static permittivity of 16.3.", "Only the nearest neighbours are listed, so longer bonds may be left out.", "The remaining notes are on the crystal's structure and ground state.", "The gap in r²SCAN is typically 20 to 30% too narrow, by our tests."], "caution": "Some of these results are doubtful; see the notes after them.", "structure": {"origin_choice": 2, "cell": {"a": 9.068}, "sites": [["Ca", "8a", 0.125, 0.125, 0.125], ["Sc", "16d", 0.5, 0.5, 0.5], ["O", "32e", 0.2662, 0.2662, 0.2662]], "relaxed_in": "r²SCAN", "starting_structure": "a calculated one from the Open Quantum Materials Database"}, "values": {"host_band_gap_eV": 5.57, "stable_charges": [0, -1], "further_charges_may_be_stable": true, "transition_levels": [{"charges": "0/-1", "above_valence_band_eV": null, "below_conduction_band_eV": null}]}, "ground_state": {"method": "r²SCAN", "program": "our DFT code", "energy_above_hull_meV_per_atom": 25, "magnetic_order": "none"}, "notes_on_the_results": {"notes": ["VASP then ran HSE06 on two of the defect's structures and on the perfect cell, with the atoms held. Those are the states that were stable in r²SCAN or might become so, and the hybrid hasn't tested any other charge. The valence-band top is the perfect cell's highest level, moved by r²SCAN's step from its k-point to the true top, and the gap of 5.6 eV is HSE06's by our DFT code.", "As the Fermi level rises through the gap, the defect's charge goes from 0 to −1. (0/−1) isn't settled: at a charge of 0, the study in r²SCAN, with self-interaction taken out, traps its hole, and the hybrid binds it less than that study does, and by under 0.6 eV if at all, on a structure from that study. It isn't known whether the defect can turn positive.", "Counting from the valence-band top, the study from r²SCAN's energies, in the same gap, has (0/−1) at 0.85 eV. That study's energy at a charge of 0 isn't plain r²SCAN's, whose self-interaction tends to spread a carrier. The trapped hole's energy is taken from its orbital, as calculated in the same structure without that carrier.", "At a charge of −1, it has 6 O at 2.31 Å, where Sc had 6 O at 2.13 Å.", "With self-interaction taken out, the study in r²SCAN traps a hole 0.85 eV from the valence-band top, at a charge of 0. Methods can differ by half an eV or more on such a carrier, even on one structure.", "These further numbers aren't settled. A state at a charge of 0 isn't counted, since a carrier is bound less than in r²SCAN with its self-interaction taken out. If it is counted, then by HSE06's own states, at 0 and −1, (0/−1) lies 0.42 eV above the valence-band top.", "No starting structure put a second hole into the first one's distortion, so a state with two may lie lower than any here, which would deepen its level or add one.", "HSE06 often makes so wide a gap too narrow, by a few tenths of an eV or, in the widest, by over 2 eV, so levels may lie further from one edge or both than is given, and one just inside the true gap may be missed.", "The remaining notes are on the crystal's structure and ground state.", "The crystal lies 25 meV per atom above another structure of this formula, a measured one (COD 1528585) in space group Pnma."]}, "run_times": {"this_property": ["Our DFT code, r²SCAN single point (14 atoms, 4×4×4 k-mesh): 6 s on 4 vCPUs (Intel Xeon).", "Our DFT code, HSE06 single point with band energies (14 atoms, 3×3×3 k-mesh, bands at 1 k-point): 11 s on 16 vCPUs (Intel Xeon).", "Our DFT code, r²SCAN single point with band energies (14 atoms, 5×5×5 k-mesh, bands at 4 k-points): 6 s on 4 vCPUs (Intel Xeon).", "Our DFT code, r²SCAN DFPT Γ-point phonons, permittivity and Born charges with their ground state (14 atoms, 4×4×4 k-mesh, further k-points of its own for the field's response): 21 s on 16 vCPUs (AMD EPYC).", "pydefect, finite-size charge corrections, 16 runs: 2 s each on 4 vCPUs, summing to 32 s.", "Its runs, timed or not, include those on the perfect crystal, and the semilocal search for the defect's structures."]}}